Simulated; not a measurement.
{"formula": "VCuZn6", "space_group": "P4/mmm", "property": "electric field gradients and quadrupole couplings", "method": {"name": "r²SCAN", "program": "dft", "known_error": "In our tests on 74 crystals, none a known magnet or with a U, 83 quadrupole couplings lay typically 10% from the measured ones, but small ones can be far off, and in four salts with nearly degenerate d orbitals Fe's Mössbauer splittings were mostly 1.6 to 3 times too large."}, "notes": ["The gradients are for atoms at rest. Vzz is the tensor's principal value of largest size. A coupling is the size of eQVzz/h, for the isotope's tabulated quadrupole moment Q (Stone, IAEA, INDC(NDS)-0833, 2021). A site's number counts its element's sites in the structure's order.", "The remaining notes are on the crystal's structure and ground state.", "r²SCAN can give a metal moments that are too large, or that the real one lacks, and can choose the wrong order."], "caution": "Some of these results are doubtful; see the notes after them.", "values": {"sites": {"V": {"Vzz_1e21_V_per_m2": 1.24, "asymmetry": 0.97, "isotope": "51V", "quadrupole_coupling_size_MHz": 1.56, "highest_NQR_line_MHz": 0.302}, "Cu": {"Vzz_1e21_V_per_m2": 0.63, "asymmetry": 0.27, "Vzz_axis": "along c", "isotope": "63Cu", "quadrupole_coupling_size_MHz": 3.33, "highest_NQR_line_MHz": 1.68}, "Zn1": {"Vzz_1e21_V_per_m2": 4.08, "asymmetry": 0.32, "isotope": "67Zn", "quadrupole_coupling_size_MHz": 12.0, "highest_NQR_line_MHz": 3.54}, "Zn2": {"Vzz_1e21_V_per_m2": 1.5, "asymmetry": 0.13, "isotope": "67Zn", "quadrupole_coupling_size_MHz": 4.42, "highest_NQR_line_MHz": 1.32}, "Zn3": {"Vzz_1e21_V_per_m2": 2.18, "asymmetry": 0.03, "isotope": "67Zn", "quadrupole_coupling_size_MHz": 6.43, "highest_NQR_line_MHz": 1.93}}}, "structure": {"cell": {"a": 3.815, "c": 7.528}, "sites": [["V", "1a", 0, 0, 0], ["Cu", "1b", 0, 0, 0.5], ["Zn", "1c", 0.5, 0.5, 0], ["Zn", "1d", 0.5, 0.5, 0.5], ["Zn", "4i", 0, 0.5, 0.2587]], "relaxed_in": "r²SCAN", "starting_structure": "a calculated one from the Alexandria database"}, "ground_state": {"method": "r²SCAN", "program": "dft", "energy_above_hull_meV_per_atom": 59, "magnetic_order": "antiferromagnetic"}, "notes_on_the_results": {"notes": ["At Cu, a coarser mesh of k-points changes the gradient by 24%.", "By Löwdin's projections, Cu's d orbitals hold 9.81 electrons, and dxy + dx²−y² − (dxz + dyz)/2 − dz² is +0.01, with z along the axis of Vzz. These counts move charge from anions to cations, so they compare only between sites with like neighbours, and to about 0.03 electron. A positive imbalance makes Vzz more positive, but uneven p orbitals, which aren't counted, often outweigh it.", "At V, Zn1, Zn2 and Zn3, a coarser mesh of k-points may change the gradient by up to a quarter, or by 0.04 × 10²¹ V/m² where it is small.", "The gradients are those of the magnetic state, whose order, uneven filling of the orbitals or slight distortion can give a site a gradient or an asymmetry that the structure's symmetry forbids. Where it makes a site's atoms differ, the largest is given. Vzz runs from +1.94 to +2.18 at Zn3. An NQR line leaves out the hyperfine field of that order, which would split it.", "Where the asymmetry is near 1, Vzz's sign and axis say little.", "The remaining notes are on the crystal's structure and ground state.", "In its magnetic order, a distortion strains the crystal by up to 0.6%, which is averaged out in the structure that is given."]}, "run_times": {"this_property": ["r²SCAN single point with electric field gradients, 2 runs (16 atoms, spin-polarised): 30 s (400 k-points) and 57 s (882 k-points) on 16 vCPUs.", "r²SCAN single point (16 atoms, 400 k-points, spin-polarised): 51 s on 16 vCPUs (Intel Xeon).", "Together these used 37 vCPU-minutes."]}}